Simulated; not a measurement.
{"formula": "NiRuPt6", "space_group": "C2/m", "property": "orbital make-up of the electronic states", "method": {"name": "r²SCAN, with Löwdin's projections of the states", "program": "our DFT code", "known_error": "In our tests on 61 crystals, our DFT code and VASP agreed within 0.05 eV on a centre and 1 point on a share nine times in ten, but another choice of orbitals often changes a share by 10 to 60% of itself, and typically moves a centre by 0.1 eV, or by 0.3 for an early metal's d and 0.7 for a metal's p."}, "notes": ["Our DFT code projects the states on free atoms' orbitals, made orthogonal by Löwdin's method, and our own script averages over energy, so counts and shares are approximate.", "A shell's centre is the mean energy of the middle 80% of its filled states, over all its element's atoms, and its marks are the means around their 10% and 90% points. Its count includes its share of the bonds, so a formally empty shell has one too.", "Energies are from the Fermi level, and states are counted down to −12 eV. A shell may have gaps between its marks, so its centre is a mean and needn't be a level. Weight in a distant band can pull a mark far out, and the centre too.", "Densities of states are of both spins, and are converged to about 5%, except beside narrow peaks and in dips. Those at the Fermi level are averaged over about 0.1 eV, so beside a steep edge they take in its tail.", "The rest of the states lies in shells that aren't named, such as most elements' outer s, or in no orbital, as between the atoms. Most metals' empty p shells aren't projected on, so their neighbours' counts and shares take in part of that weight.", "These states are calculated without spin–orbit coupling, which would split Pt 5d.", "The remaining notes are on the crystal's structure and ground state.", "The magnetic orders were compared without spin–orbit coupling, which is strong on Ru, and can change which is lowest.", "r²SCAN can give a metal moments that are too large, or that the real one lacks, and can choose the wrong order."], "structure": {"cell": {"a": 8.703, "b": 3.883, "c": 7.802, "beta": 116.91}, "sites": [["Ni", "2a", 0, 0, 0], ["Ru", "2c", 0, 0, 0.5], ["Pt", "4i", 0.2491, 0, 0.3715], ["Pt", "4i", 0.2531, 0, 0.8786], ["Pt", "4i", 0.5002, 0, 0.2499]], "relaxed_in": "r²SCAN", "starting_structure": "a calculated one from the Alexandria database"}, "values": {"filled_shells": {"Ni 3d": {"electrons_per_atom": 8.7, "centre_eV": -2.12, "lower_mark_eV": -4.2, "upper_mark_eV": -0.6}, "Ru 4d": {"electrons_per_atom": 7.1, "centre_eV": -2.99, "lower_mark_eV": -6.2, "upper_mark_eV": -0.5}, "Pt 5d": {"electrons_per_atom": 8.9, "centre_eV": -3.6, "lower_mark_eV": -6.2, "upper_mark_eV": -0.8}}, "states_at_the_fermi_level_per_eV_per_atom": 1.07, "mean_states_per_eV_per_atom_in_ranges_from_the_fermi_level": {"−1.5 to 0 eV": 1.27, "−0.3 to 0 eV": 1.26, "0 to 0.3 eV": 0.95, "0 to 1.5 eV": 0.71}, "shares_at_the_fermi_level_percent": {"Pt 5d": 68, "Ru 4d": 16, "Ni 3d": 10, "the rest": 6}, "states_at_the_fermi_level_per_eV_per_atom_of_its_element": {"Ni 3d": 0.85, "Ru 4d": 1.4, "Pt 5d": 0.97}}, "ground_state": {"method": "r²SCAN", "program": "our DFT code", "energy_above_hull_meV_per_atom": 36, "magnetic_order": "ferromagnetic"}, "notes_on_the_results": {"notes": ["Within 1.5 eV of the Fermi level the density of states, per eV and atom and averaged over about 0.1 eV, is highest (1.40) at −0.45 eV. Within 1.5 eV of the Fermi level it is lowest (0.29) at the upper end of that range."]}, "run_times": {"this_property": ["Our DFT code, r²SCAN single point with density of states (8 atoms, 11×11×11 k-mesh, 19×19×19 k-mesh for the density of states, spin-polarised): 4.3 min on 16 vCPUs (AMD EPYC)."]}}